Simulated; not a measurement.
{"formula": "K2Te", "space_group": "Fm-3m", "property": "relaxed structure and ground state", "method": {"name": "HSEsol", "program": "dft", "in_general": "The crystal is relaxed with density functional theory in a plane-wave PAW code, using HSEsol, a hybrid of PBEsol with a quarter of exact exchange at short range, with spin. DFT starts from a learned potential's guess (PET-MAD or PET-OMat) where that lies near the starting structure, and from the starting structure too where the guess goes far. A few collinear magnetic orders are tried wherever a moment survives, and the relaxation keeps the starting symmetry unless such an order lowers it. All this is at 0 K, for perfectly ordered crystals, without zero-point energy, spin–orbit coupling, a Hubbard U or long-range dispersion forces. Here r²SCAN relaxes each crystal first and searches its magnetic orders. HSEsol then relaxes it again on a coarser k-mesh, and its energy is corrected to the usual mesh by the change that r²SCAN shows between the two. In HSE06, where we tested it, that leaves an error of about 2 meV per atom in an insulator, and up to 20 in a metal. Where both functionals give a crystal no moments and a gap of over 0.15 eV, and r²SCAN shows that the coarser mesh displaces its structure, that is corrected in the same way.", "caveats": ["Spin–orbit coupling, which is left out, may narrow this gap. In our tests on 257 tellurides, pooled over methods from PBE and r²SCAN to hybrids and G₀W₀, it took 0.2 eV off the gap in the median, and up to 0.6.", "HSEsol keeps HSE06's screening length, which HSE06's authors chose partly by its agreement with 13 solids' measured band gaps, and this crystal may have been among them."]}, "structure": {"cell": {"a": 8.093}, "sites": [["K", "8c", 0.25, 0.25, 0.25], ["Te", "4a", 0, 0, 0]], "relaxed_in": "HSEsol", "starting_structure": "a measured one from the Crystallography Open Database", "before_relaxation": {"space_group": "Fm-3m", "cell": {"a": 8.152}, "sites": [["K", "8c", 0.25, 0.25, 0.25], ["Te", "4a", 0, 0, 0]]}}, "values": {"volume_Å3_per_atom": 44.17, "density_g_per_cm3": 2.58, "formation_energy_eV_per_atom": -1.134, "band_gap_eV": 2.93, "least_direct_gap_eV": 2.99, "magnetic_order": "none"}, "measured": ["Measured at an unlisted temperature: a = 8.152 Å (Zintl et al., Zeitschrift für Elektrochemie und angewandte physikalische Chemie 40, 588, 1934; COD 1011377). Cells that old were often given in kX units, and so may be 0.2% too short. The relaxed volume is 2.2% smaller."], "notes_on_the_results": {"notes": ["Relaxed K₂Te: space group Fm-3m, 3 atoms in the primitive cell, 44.17 Å³ per atom, 2.58 g/cm³", "Neighbours: K has 4 Te at 3.50 Å [KTe₄ tetrahedron]. Te has 8 K at 3.50 Å [TeK₈ cube].", "Formation energy: −1.134 eV per atom, from bcc K (space group Im-3m) and trigonal Te (space group P3_121).", "Magnetism: no moments.", "r²SCAN had relaxed the crystal to 45.65 Å³ per atom.", "Band gap (HSEsol): 2.93 eV, indirect, from L to Γ. The least direct gap is 2.99 eV, at Γ. Spin–orbit coupling, which is left out, may narrow this gap. In our tests on 257 tellurides, pooled over methods from PBE and r²SCAN to hybrids and G₀W₀, it took 0.2 eV off the gap in the median, and up to 0.6. On this structure r²SCAN's gap is 2.67 eV, and its least direct gap is 2.73 eV."]}, "run_times": {"this_calculation": ["r²SCAN single point, 3 runs (3 atoms): from 2 s (4×4×4 k-mesh) to 4 s (4×4×4 k-mesh, spin-polarised) on 4 vCPUs (AMD EPYC), summing to 9 s.", "r²SCAN relaxation, 2 runs (3 atoms): 3 s (4×4×4 k-mesh, 4 steps) and 6 s (7×7×7 k-mesh, 2 steps) on 4 vCPUs.", "HSEsol relaxation (3 atoms, 4×4×4 k-mesh, 4 steps): 83 s on 16 vCPUs (AMD EPYC).", "r²SCAN single point with band energies, 2 runs (3 atoms, 4×4×4 k-mesh): 3 s (bands at 13 k-points) and 4 s (bands at 33 k-points) on 4 vCPUs.", "HSEsol single point with band energies (3 atoms, 4×4×4 k-mesh, bands at 1 k-point): 5 s on 16 vCPUs (AMD EPYC).", "Together these used 25 vCPU-minutes."]}}